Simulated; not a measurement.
{"material": "amorphous SiO₂/largely crystalline HfO₂ with an oxide layer of 50% Mg and 50% W", "family": "dipole layers between amorphous silica and largely crystalline hafnia", "design": {"dopant": "Mg", "codopant": "W", "share": 50}, "added_cations_1e14_per_cm2": {"Mg": 3.63, "W": 3.63}, "method": "Learned potentials made this structure. NEP89 quenched the two films, and PET-MAD relaxed them, and then, with every mass set to 25 u, melted the middle of the stack at 5000 K, held it at 3200 K for 4.5 ps, cooled it to 1400 K in 9 ps and then to 100 K, and relaxed it. r²SCAN at 500 eV (PAW, Γ point, dipole correction) then relaxed it for up to 12 steps, towards 0.12 eV/Å. Atoms tagged 0 stayed where the potentials put them, and those tagged 2 moved as one body. The undoped stacks' and crystalline oxides' values were calculated beforehand in the DFT code, with the same PAW files. A threshold shift is the vacuum step of a blank, which is the same stack with a layer of HfO₂, less this stack's.", "check_against_measurements": "This method missed its check: for six elements, differences between mean shifts were 0.32 V off, where 0.25 was allowed and predicting no change gives 0.44. That supports a large change's direction, and not its size. The other quantities are unchecked. No measured shift was compared for W.", "limits": "There is no silicon channel, gate metal or fixed charge, and the layer was put at the interface by hand. The potentials have no explicit long-range electrostatics. PET-MAD's energies favour large dipoles more than r²SCAN's do, so it probably exaggerates differences between layers. The slab's free faces can set its gap. The melt's height is fixed by an assumed volume for each oxide, which the added thickness mostly repeats.", "note": "This is one small glass. Its step scatters from glass to glass by 0.6 to 1.2 V, depending on the layer, so only the mean of many is a prediction. A state's shares are as the DFT code divides it among the atoms, and another division would give other shares.", "zero_of_the_shifts": "The blank only adds HfO₂ to HfO₂, which should shift nothing, yet its vacuum step lies 0.26 ± 0.05 V from that of the stack with no layer, for an unknown cause. So the zero of these shifts is unsure by about that much, and those from the blank were mostly more negative than the measured ones. This layer's mean shift is negative from the blank and positive from the stack with no layer, so the calculation doesn't show which way it moves a threshold.", "threshold_shift_of_all_cells_V": {"mean": -0.218, "standard_error": 0.084, "cells": 128, "mean_from_the_stack_with_no_layer": 0.047}, "r2SCAN": {"vacuum_step_hafnia_less_silica_eV": -0.915, "slab_gap_eV": 3.674, "highest_filled_state_shares": {"Si": 0.0, "O": 0.93, "Hf": 0.05, "W": 0.01, "Mg": 0.0}, "lowest_empty_state_shares": {"Si": 0.0, "O": 0.37, "Hf": 0.09, "W": 0.52, "Mg": 0.0}, "threshold_shift_V": -0.712, "largest_force_left_eV_per_angstrom": 0.11, "dopants": {"Mg": {"effective_coordination_number": 3.95, "oxygen_bond_angstrom": 2.0, "share_of_its_oxygens_on_Si": 0.29, "share_of_its_oxygens_on_Hf": 0.35}, "W": {"effective_coordination_number": 4.29, "oxygen_bond_angstrom": 1.818, "share_of_its_oxygens_on_Si": 0.06, "share_of_its_oxygens_on_Hf": 0.61}}, "Si_O_Si_bridges": 45, "oxygens_on_one_Si": 6, "O_O_bonds": 0}, "structure_from_the_learned_potentials": {"cell_angstrom": [10.5, 10.5, 30.0], "elements": "Si Si O O Si O O Si O Si Si Si O O O O Si Si O O O O Si O O O O O Si O Si O O O O O Si O Si O Si O O O O O O O O O Si O Si Si Si Si O Si O O O O O Si Si O O O O O O Si O O O O O O Hf O O O O O Hf O O Hf O Hf O O Hf O O O Hf Hf O Hf Hf O O Hf O O O O Hf Hf O Hf Hf Hf O O O O Hf O O O O O O O Hf O Hf Hf O O Hf O O O O Hf Hf Hf O Hf O O O O O O O O O W W Mg O O O O Mg O O O Mg W O O W Mg", "tags": "100111101110010111010010101001011010100111000111111010001110000100111010112212212112222221111121121222211212222121211112221111112122212121211122111111111111111111111111", "positions_angstrom": [[7.49, 4.229, 12.31], [10.06, 7.42, 6.595], [2.42, 7.739, 7.733], [3.802, 8.082, 10.02], [7.587, 9.663, 13.568], [0.731, 3.414, 9.852], [6.28, 5.942, 10.221], [6.4, 3.985, 7.141], [7.773, 9.451, 9.556], [2.512, 1.343, 12.363], [8.635, 1.652, 12.241], [7.18, 6.887, 6.288], [9.618, 8.591, 7.646], [5.688, 10.298, 10.919], [2.889, 2.609, 8.657], [0.626, 9.252, 10.091], [0.654, 3.351, 11.479], [7.692, 5.174, 9.644], [6.654, 5.325, 6.198], [0.228, 4.759, 12.119], [2.307, 5.9, 5.937], [6.117, 7.909, 5.558], [5.13, 5.285, 11.155], [0.992, 3.598, 7.131], [4.212, 4.287, 10.28], [8.722, 7.001, 5.729], [1.953, 7.597, 11.716], [6.251, 1.048, 8.705], [8.091, 9.01, 8.011], [5.855, 4.431, 12.352], [3.432, 8.661, 8.583], [2.031, 0.694, 10.94], [1.958, 0.731, 13.736], [0.709, 1.144, 8.578], [7.938, 4.02, 10.773], [4.889, 4.062, 7.71], [9.881, 5.971, 12.797], [2.571, 5.163, 8.412], [4.986, 8.916, 6.183], [0.246, 9.397, 12.733], [1.505, 0.052, 9.544], [7.539, 8.546, 12.457], [0.806, 8.001, 5.69], [0.138, 6.085, 7.355], [6.625, 2.439, 6.56], [6.092, 10.381, 13.593], [7.888, 1.26, 10.84], [8.287, 5.549, 12.814], [10.134, 2.158, 11.902], [8.71, 6.348, 9.638], [3.533, 7.793, 11.579], [2.778, 10.134, 8.576], [0.587, 8.419, 11.524], [1.266, 2.675, 8.466], [3.678, 4.028, 8.777], [6.469, 0.862, 7.08], [4.233, 6.374, 11.936], [5.019, 10.339, 12.4], [7.86, 2.853, 13.043], [7.447, 4.266, 8.34], [7.717, 10.283, 7.024], [4.834, 8.659, 7.789], [3.55, 8.438, 5.496], [6.892, 0.318, 10.017], [1.484, 5.181, 7.186], [7.299, 7.582, 7.774], [2.103, 2.946, 12.219], [9.956, 7.242, 11.698], [8.614, 0.397, 13.214], [5.354, 0.035, 6.155], [4.078, 9.015, 12.468], [2.321, 7.546, 6.118], [10.325, 6.373, 14.268], [10.353, 4.691, 19.986], [3.682, 4.369, 24.453], [6.127, 7.863, 24.5], [7.81, 1.027, 20.795], [6.446, 6.111, 22.688], [7.563, 0.864, 22.968], [7.996, 6.069, 18.803], [3.726, 6.108, 22.492], [10.348, 0.883, 20.48], [0.471, 5.638, 16.874], [8.98, 9.611, 22.492], [7.564, 4.362, 22.974], [8.934, 7.864, 24.449], [3.68, 0.864, 24.444], [2.315, 7.86, 22.97], [6.122, 0.859, 24.493], [1.04, 4.392, 18.425], [10.059, 0.237, 15.64], [1.986, 1.261, 16.786], [9.256, 9.665, 20.366], [2.88, 7.18, 16.732], [8.928, 0.866, 24.445], [4.967, 4.037, 20.183], [0.927, 9.69, 14.512], [10.228, 6.111, 24.077], [10.323, 2.582, 18.562], [2.315, 4.363, 22.974], [4.98, 9.609, 24.072], [6.445, 2.614, 22.686], [1.2, 9.612, 22.69], [6.617, 4.588, 19.268], [4.06, 10.123, 15.904], [6.126, 4.358, 24.504], [0.256, 8.24, 15.96], [8.974, 2.617, 22.492], [4.977, 6.11, 24.08], [2.312, 0.863, 22.973], [3.725, 2.619, 22.494], [9.234, 6.313, 20.438], [7.567, 7.861, 22.974], [3.607, 2.605, 20.405], [1.196, 6.111, 22.683], [2.344, 2.726, 18.844], [5.506, 6.419, 19.573], [7.717, 7.786, 20.818], [9.118, 2.628, 20.246], [8.932, 4.369, 24.45], [3.728, 9.609, 22.488], [1.195, 2.612, 22.683], [2.431, 0.845, 20.777], [2.988, 7.843, 20.77], [2.548, 4.304, 20.977], [7.899, 4.384, 20.864], [1.171, 0.951, 18.849], [10.284, 7.962, 20.259], [10.227, 9.611, 24.079], [3.663, 5.948, 20.318], [0.877, 7.859, 24.5], [0.871, 0.863, 24.502], [4.977, 2.612, 24.079], [4.972, 0.973, 20.327], [0.875, 4.359, 24.5], [5.701, 7.42, 16.952], [3.684, 7.862, 24.442], [3.688, 9.703, 20.27], [10.226, 2.612, 24.077], [6.81, 7.86, 18.847], [3.982, 2.529, 15.113], [6.517, 0.883, 19.043], [6.451, 9.61, 22.68], [8.974, 6.114, 22.492], [10.029, 10.166, 18.248], [2.293, 5.303, 14.747], [5.025, 5.462, 14.745], [2.573, 9.899, 18.627], [7.595, 9.69, 19.236], [2.555, 5.586, 18.771], [4.87, 1.588, 17.733], [8.876, 9.874, 16.72], [6.043, 5.843, 16.115], [3.906, 8.721, 17.341], [7.567, 0.507, 17.096], [8.03, 9.187, 15.058], [7.452, 2.703, 18.942], [2.171, 8.09, 14.387], [8.077, 7.662, 10.902], [8.38, 8.162, 17.346], [5.142, 9.164, 18.915], [4.127, 1.199, 12.431], [9.35, 6.788, 16.115], [1.64, 6.755, 15.556], [5.886, 4.528, 17.312], [7.714, 5.834, 15.609], [3.723, 1.295, 16.372], [3.695, 4.168, 14.079]]}, "structure_after_r2SCAN": {"cell_angstrom": [10.5, 10.5, 30.0], "elements": "Si Si O O Si O O Si O Si Si Si O O O O Si Si O O O O Si O O O O O Si O Si O O O O O Si O Si O Si O O O O O O O O O Si O Si Si Si Si O Si O O O O O Si Si O O O O O O Si O O O O O O Hf O O O O O Hf O O Hf O Hf O O Hf O O O Hf Hf O Hf Hf O O Hf O O O O Hf Hf O Hf Hf Hf O O O O Hf O O O O O O O Hf O Hf Hf O O Hf O O O O Hf Hf Hf O Hf O O O O O O O O O W W Mg O O O O Mg O O O Mg W O O W Mg", "tags": "100111101110010111010010101001011010100111000111111010001110000100111010112212212112222221111121121222211212222121211112221111112122212121211122111111111111111111111111", "positions_angstrom": [[7.484, 4.262, 12.306], [10.06, 7.42, 6.595], [2.42, 7.739, 7.733], [3.808, 8.084, 10.015], [7.568, 9.706, 13.532], [0.709, 3.448, 9.823], [6.247, 5.951, 10.185], [6.4, 3.985, 7.141], [7.78, 9.461, 9.552], [2.514, 1.416, 12.309], [8.628, 1.696, 12.206], [7.18, 6.887, 6.288], [9.618, 8.591, 7.646], [5.697, 10.301, 10.907], [2.889, 2.609, 8.657], [0.64, 9.247, 10.027], [0.638, 3.414, 11.45], [7.675, 5.195, 9.634], [6.654, 5.325, 6.198], [0.236, 4.826, 12.11], [2.307, 5.9, 5.937], [6.117, 7.909, 5.558], [5.118, 5.293, 11.138], [0.992, 3.598, 7.131], [4.213, 4.272, 10.279], [8.722, 7.001, 5.729], [1.937, 7.628, 11.699], [6.251, 1.048, 8.705], [8.091, 9.01, 8.011], [5.857, 4.48, 12.348], [3.432, 8.661, 8.583], [2.014, 0.716, 10.919], [1.928, 0.854, 13.688], [0.709, 1.144, 8.578], [7.921, 4.049, 10.767], [4.889, 4.062, 7.71], [9.869, 6.039, 12.776], [2.571, 5.163, 8.412], [4.986, 8.916, 6.183], [0.222, 9.499, 12.609], [1.508, 0.059, 9.531], [7.498, 8.55, 12.461], [0.806, 8.001, 5.69], [0.138, 6.085, 7.355], [6.625, 2.439, 6.56], [6.081, 10.429, 13.566], [7.896, 1.297, 10.798], [8.288, 5.582, 12.792], [10.121, 2.225, 11.884], [8.688, 6.373, 9.628], [3.518, 7.808, 11.571], [2.778, 10.134, 8.576], [0.576, 8.45, 11.471], [1.266, 2.675, 8.466], [3.678, 4.028, 8.777], [6.469, 0.862, 7.08], [4.185, 6.364, 11.909], [5.008, 10.359, 12.376], [7.847, 2.878, 13.024], [7.447, 4.266, 8.34], [7.717, 10.283, 7.024], [4.834, 8.659, 7.789], [3.55, 8.438, 5.496], [6.899, 0.327, 10.012], [1.484, 5.181, 7.186], [7.299, 7.582, 7.774], [2.105, 3.013, 12.137], [9.939, 7.288, 11.658], [8.61, 0.415, 13.14], [5.354, 0.035, 6.155], [4.09, 9.018, 12.458], [2.321, 7.546, 6.118], [10.285, 6.519, 14.228], [10.28, 4.995, 19.897], [3.621, 4.687, 24.326], [6.067, 8.181, 24.373], [7.74, 1.343, 20.669], [6.386, 6.429, 22.561], [7.503, 1.181, 22.841], [7.914, 6.355, 18.69], [3.666, 6.426, 22.365], [10.281, 1.19, 20.37], [0.375, 5.947, 16.859], [8.92, 9.929, 22.364], [7.504, 4.68, 22.847], [8.874, 8.182, 24.322], [3.62, 1.182, 24.316], [2.255, 8.178, 22.843], [6.062, 1.177, 24.366], [0.998, 4.677, 18.365], [9.993, 0.47, 15.534], [1.891, 1.578, 16.675], [9.189, 9.973, 20.241], [2.803, 7.488, 16.692], [8.868, 1.183, 24.318], [4.903, 4.356, 20.086], [0.829, 9.849, 14.404], [10.168, 6.429, 23.95], [10.268, 2.887, 18.461], [2.255, 4.68, 22.847], [4.92, 9.927, 23.945], [6.385, 2.931, 22.559], [1.14, 9.93, 22.563], [6.538, 4.885, 19.138], [3.937, 10.376, 15.761], [6.066, 4.676, 24.377], [0.172, 8.471, 15.905], [8.914, 2.934, 22.365], [4.917, 6.428, 23.953], [2.252, 1.181, 22.846], [3.665, 2.937, 22.366], [9.152, 6.612, 20.314], [7.506, 8.179, 22.847], [3.549, 2.924, 20.286], [1.136, 6.429, 22.556], [2.303, 3.022, 18.718], [5.442, 6.726, 19.447], [7.646, 8.104, 20.692], [9.047, 2.935, 20.126], [8.872, 4.687, 24.323], [3.668, 9.927, 22.36], [1.135, 2.93, 22.556], [2.367, 1.163, 20.652], [2.923, 8.158, 20.638], [2.461, 4.613, 20.836], [7.817, 4.692, 20.742], [1.12, 1.26, 18.742], [10.197, 8.26, 20.132], [10.167, 9.928, 23.952], [3.604, 6.262, 20.188], [0.817, 8.177, 24.373], [0.811, 1.181, 24.374], [4.917, 2.93, 23.952], [4.91, 1.294, 20.176], [0.815, 4.677, 24.373], [5.632, 7.751, 16.824], [3.624, 8.18, 24.315], [3.627, 10.019, 20.137], [10.166, 2.93, 23.95], [6.752, 8.169, 18.733], [3.906, 2.762, 14.951], [6.45, 1.194, 18.896], [6.391, 9.928, 22.553], [8.914, 6.431, 22.364], [9.987, 10.448, 18.155], [2.213, 5.499, 14.809], [4.921, 5.791, 14.628], [2.53, 10.221, 18.491], [7.531, 10.01, 19.108], [2.537, 5.86, 18.633], [4.802, 1.846, 17.567], [8.841, 10.125, 16.644], [5.946, 6.161, 15.999], [3.872, 9.018, 17.228], [7.524, 0.768, 16.937], [8.042, 9.276, 15.02], [7.388, 3.01, 18.799], [2.072, 8.267, 14.314], [8.06, 7.693, 10.898], [8.348, 8.417, 17.313], [5.081, 9.464, 18.807], [4.119, 1.216, 12.372], [9.246, 7.063, 16.01], [1.557, 6.984, 15.562], [5.742, 4.86, 17.205], [7.62, 6.09, 15.51], [3.623, 1.552, 16.231], [3.608, 4.448, 14.041]]}, "run_times": ["melt and quench of 2 cells with the learned potential PET-MAD, 64 runs (168 atoms): 2,163 to 6,279 s each on 4 vCPUs (AMD EPYC, Intel Xeon).", "r²SCAN relaxation, 128 runs (168 atoms): 108 to 1,215 s each on 16 vCPUs (AMD EPYC, Intel Xeon).", "HSE06 single point, 4 runs (168 atoms): 489 to 774 s each on 16 vCPUs (AMD EPYC)."]}